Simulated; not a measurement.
{"formula": "SnAs4Se7", "space_group": "P-3m1", "property": "Seebeck coefficient against doping and temperature", "of": {"carriers": "electrons"}, "method": {"name": "Boltzmann equation at a constant relaxation time, on HSE06's bands with spin–orbit coupling, as our own script fitted them to its levels and r²SCAN's", "program": "The DFT code and BoltzTraP2 26.3.1", "known_error": "In our tests on 16 doped crystals with gaps under 1 eV in r²SCAN, it missed 66 measured coefficients by 20 μV/K in the median, and nine in ten by under 70. Our checks add no k-points between the lines that a note describes, so a value can occasionally be off by several times what they show, above all where many bands cross near an edge, as in a supercell."}, "notes": ["The undoped values hang on the gap, and the coefficient above all on the assumption that electrons and holes have the same relaxation time. At 300 K they hold only for a perfect crystal, since a real one's defects can outnumber so few carriers.", "Each mass is that of one parabolic band with as many electrons and the same conductivity or Seebeck coefficient. Those are of the electrons alone, and count the undoped crystal's own among them.", "While one sign of carrier conducts, the coefficient depends on how the relaxation time changes with energy, and not on its length. The second set of values has scattering in proportion to the density of states, which in doped crystals missed measurements by more, nearly always falling short, and sometimes had the wrong sign.", "Doping only moves the Fermi level in the static crystal's bands, which is crude at 10²¹ per cm³. Phonon drag and polarons are left out, and whether the crystal can be so doped or so heated isn't calculated."], "caution": "Some of these results are doubtful; see the notes after them.", "values": {"net_doping_per_cm3": [1e+18, 1e+19, 1e+20, 1e+21], "seebeck_coefficient_microvolt_per_K": {"300 K": [-316, -130, -44, null], "600 K": [-270, -200, -90, null], "900 K": [-130, -209, -154, null]}, "seebeck_coefficient_with_scattering_by_density_of_states_microvolt_per_K": {"300 K": [-273, -105, 45, null], "600 K": [-312, -155, 18, null], "900 K": [-222, -177, -22, null]}, "seebeck_coefficient_by_axis_microvolt_per_K": {"a": {"300 K": [-318, -132, -42, null], "600 K": [-276, -200, -87, null], "900 K": [-144, -211, -147, null]}, "c": {"300 K": [-231, -29, -130, null], "600 K": [8, null, null, null], "900 K": [null, null, null, null]}}, "conductivity_over_relaxation_time_1e18_per_ohm_m_s": {"300 K": [0.13, 1.2, 5.7, null], "600 K": [0.17, 1.0, 5.7, null], "900 K": [0.63, 1.0, 5.3, null]}, "conductivity_over_relaxation_time_by_axis_1e18_per_ohm_m_s": {"a": {"300 K": [0.2, 1.8, 8.4, null], "600 K": [0.24, 1.5, 8.3, null], "900 K": [0.91, 1.5, 7.7, null]}, "c": {"300 K": [0.012, 0.057, 0.3, null], "600 K": [0.01, 0.039, null, null], "900 K": [null, null, null, null]}}, "undoped_seebeck_coefficient_microvolt_per_K": {"300 K": -286, "600 K": -152, "900 K": -111}, "undoped_seebeck_coefficient_with_scattering_by_density_of_states_microvolt_per_K": {"300 K": -689, "600 K": -347, "900 K": -226}, "undoped_seebeck_coefficient_by_axis_microvolt_per_K": {"a": {"300 K": -285, "600 K": -165, "900 K": -127}, "c": {"300 K": -320, "600 K": 279, "900 K": null}}, "undoped_conductivity_over_relaxation_time_1e18_per_ohm_m_s": {"300 K": 0.00095, "600 K": 0.11, "900 K": 0.6}, "undoped_conductivity_over_relaxation_time_by_axis_1e18_per_ohm_m_s": {"a": {"300 K": 0.0014, "600 K": 0.16, "900 K": 0.87}, "c": {"300 K": 8.4e-05, "600 K": 0.0098, "900 K": null}}, "undoped_carriers_of_each_sign_per_cm3": {"300 K": 5100000000000000.0, "600 K": 7.7e+17, "900 K": 5.7e+18}, "fermi_level_above_the_conduction_band_bottom_eV": {"300 K": [-0.03, 0.05, 0.25, null], "600 K": [-0.1, 0.01, 0.22, null], "900 K": [-0.1, -0.04, 0.18, null]}, "conductivity_mass_in_electron_masses": {"300 K": [0.21, 0.23, 0.49, null], "600 K": [0.26, 0.28, 0.5, null], "900 K": [0.36, 0.37, 0.53, null]}, "seebeck_mass_in_electron_masses": {"300 K": [0.25, 0.23, 0.32, null], "600 K": [0.23, 0.23, 0.34, null], "900 K": [0.29, 0.29, 0.46, null]}, "highest_power_factor_over_relaxation_time_1e10_W_per_m_K2_s": {"300 K": null, "600 K": null, "900 K": 51}, "doping_at_that_power_factor_per_cm3": {"300 K": null, "600 K": null, "900 K": 9e+20}, "seebeck_coefficient_at_that_power_factor_microvolt_per_K": {"300 K": null, "600 K": null, "900 K": -121}, "with_a_coefficient_of_at_least_100_microvolt_per_K": {"highest_power_factor_over_relaxation_time_1e10_W_per_m_K2_s": {"300 K": 2.2}, "doping_at_that_power_factor_per_cm3": {"300 K": 7e+18}, "seebeck_coefficient_at_that_power_factor_microvolt_per_K": {"300 K": -163}}, "gap_of_these_bands_eV": 0.42}, "structure": {"cell": {"a": 3.837, "c": 22.207}, "sites": [["Sn", "1a", 0, 0, 0], ["As", "2d", "1/3", "2/3", 0.1644], ["As", "2d", "1/3", "2/3", 0.4222], ["Se", "1b", 0, 0, 0.5], ["Se", "2c", 0, 0, 0.2275], ["Se", "2d", "1/3", "2/3", 0.6422], ["Se", "2d", "1/3", "2/3", 0.9148]], "relaxed_in": "r²SCAN+rVV10", "starting_structure": "a calculated one from the Alexandria database"}, "ground_state": {"method": "r²SCAN+rVV10", "program": "dft", "energy_above_hull_meV_per_atom": 66, "magnetic_order": "none"}, "notes_on_the_results": {"notes": ["The bands are r²SCAN's, corrected by a fit to HSE06's own levels at 35 k-points. Near the edges the fit misses a point that is left out of it by about 4 meV, on average.", "The bands have a gap of 0.42 eV, against a gap of 0.31 eV in r²SCAN with spin–orbit coupling.", "The sums count the calculated bands' states within 1.2 eV of the band edges, with BoltzTraP2's limit on the Fermi function's argument (fd._FD_XMAX) set to 60. For the second set, our script finds the mean squared velocity at each energy in bins of 0.005 meV, on up to eight randomly shifted k-meshes.", "BoltzTraP2 interpolated the bands from 520 k-points that symmetry leaves distinct, and misses further points near the edges by about 2 meV. The crystal's lattice planes lie up to 22.2 Å apart, so each k-point near a band edge was put on a line of 16 across the zone, at right angles to those planes. As a check, the sums were repeated with lines of half as many, and with a Fourier series that is smoother from one line to the next, each time with other random shifts. That changes the given tables of Seebeck coefficients and conductivities by 3% or less, with a coefficient's size taken as at least 86 μV/K and at most 500. Any that it changes by over 5%, or doesn't give, is null, as is an axis's coefficient wherever its conductivity is. So is any mass or power factor that rests on one, or itself changes by over 10%, or whose best doping isn't settled.", "The undoped crystal's own electrons and holes change the coefficient by 10 μV/K or more up to 10¹⁸ per cm³ at 600 K and up to 10¹⁹ at 900 K, and the second set's often at heavier doping and lower temperature too. Those values hang on the gap, and on giving electrons and holes the same relaxation time.", "A Seebeck coefficient is also null where the Fermi level would lie over 0.5 eV beyond the gap, which wasn't calculated.", "The values without an axis are for grains of all orientations side by side. It can conduct under 5% as well along c as it does at best, so the coefficient there is of little use, and a few carriers of the other sign can set it.", "The highest power factor is sought among the dopings of 10¹⁷ to 10²¹ per cm³ that give the coefficient the carriers' own sign, and leave the Fermi level within 0.5 eV of the gap. At 900 K it is still rising at one of those limits.", "The remaining notes are on the crystal's structure and ground state.", "In r²SCAN+rVV10, a gap as narrow as this crystal's is often half the real one, or less."]}, "run_times": {"this_property": ["r²SCAN single point, 2 runs (12 atoms): 9 s (36 k-points) and 17 s (200 k-points) on 4 vCPUs (AMD EPYC).", "r²SCAN single point with band energies (12 atoms, 144 k-points, bands at 61 k-points): 9 s on 16 vCPUs (AMD EPYC).", "r²SCAN single point with band energies, 4 runs (12 atoms, 144 k-points): from 13 s (bands at 15 k-points) to 16 s (bands at 11 k-points) on 4 vCPUs (AMD EPYC), summing to 57 s.", "r²SCAN+SOC single point with band energies, 7 runs (12 atoms, 144 k-points): from 10 s (bands at 4 k-points) to 56 s (bands at 60 k-points) on 16 vCPUs, summing to 3.7 min.", "Gaussian-process model of a hybrid's correction to the bands, 3 runs: 1 to 2 s each on 4 vCPUs (AMD EPYC), summing to 4 s.", "HSE06+SOC single point with band energies, 5 runs (12 atoms, 25 k-points, bands at 6 k-points, light settings): 2.1 to 4.5 min each on 32 vCPUs (Intel Xeon), summing to 15 min.", "r²SCAN+SOC single point with band energies, 5 runs (12 atoms, 144 k-points): from 61 s (bands at 78 k-points) to 2.5 min (bands at 79 k-points) on 16 vCPUs (Intel Xeon), summing to 7.4 min.", "BoltzTraP2, band interpolation and Boltzmann transport, 3 runs (12 atoms, 11 bands): from 11 s (264 irreducible k-points) to 68 s (520 irreducible k-points) on 4 vCPUs (AMD EPYC), summing to 2.1 min.", "Together these used 11 vCPU-hours."]}}